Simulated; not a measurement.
{"formula": "Ag2SiTe3", "space_group": "Cc", "property": "spin–orbit splittings at the band edges", "method": {"name": "r²SCAN with spin–orbit coupling", "program": "dft", "known_error": "In our tests on 11 semiconductors with no atom heavier than tellurium, r²SCAN's split-off energies were typically 5% under the measured ones (in Carrier and Wei, arXiv:cond-mat/0403409), while its gaps are usually too narrow, and its spin splittings have had only one test against measurement (Sakano et al., arXiv:1205.3005)."}, "notes": ["The bands, and so the gap, were made self-consistent with spin–orbit coupling, with no atom moved.", "Coordinates of k are in the reciprocal axes of the conventional cell.", "The remaining notes are on the crystal's structure and ground state.", "r²SCAN+rVV10 puts Cu's and Ag's filled d levels too high, so such a compound's gap is typically 0.6 to 1.1 eV too narrow, and can close.", "With spin–orbit coupling a gap in r²SCAN+rVV10 is usually too narrow, so it needn't be nearer the real one than the gap without."], "values": {"r²SCAN_gap_without_the_coupling_eV": 0.72, "r²SCAN_gap_with_the_coupling_eV": 0.57, "valence_top_at": "near k = (0.03, 0.01, 0.01)", "conduction_bottom_at": "near k = (0.01, 0, 0.01)", "valence_split_off_energy_eV": 0.54, "valence_spin_splitting_meV": 25, "valence_spin_splitting_coefficient_α_eV_Å": 0.73, "conduction_spin_splitting_meV": 14, "conduction_spin_splitting_coefficient_α_eV_Å": 0.61}, "structure": {"cell": {"a": 7.431, "b": 13.48, "c": 7.399, "beta": 105.87}, "sites": [["Ag", "4a", 0, 0.0958, 0], ["Ag", "4a", 0.0325, 0.2654, 0.5385], ["Si", "4a", 0.0421, 0.42, 0.0421], ["Te", "4a", 0.3884, 0.4161, 0.1143], ["Te", "4a", 0.3988, 0.0695, 0.1777], ["Te", "4a", 0.4135, 0.2321, 0.6507]], "relaxed_in": "r²SCAN+rVV10", "starting_structure": "a guess, made by putting other elements into another crystal's structure, and relaxing or resizing it with learned potentials"}, "ground_state": {"method": "r²SCAN+rVV10", "program": "dft", "energy_above_hull_meV_per_atom": 21, "magnetic_order": "none"}, "notes_on_the_results": {"notes": ["Without the coupling, the valence edge at Γ has three levels within 216 meV. With it, the second pair of levels there lies 136 meV lower than the first, and the third 628 meV lower. That fits one threefold level which the crystal field has split, with a split-off energy of 539 meV, though the levels' orbitals weren't examined.", "Without the coupling, the conduction edge isn't a threefold level that lies clear of the other bands, so it gets no split-off energy.", "Spins at the valence edge: the band's two branches lie 25 meV apart. The edge lies 0.025 Å⁻¹ from Γ, where time reversal makes them meet, and 6.6 meV higher than the band there. Near Γ they part by 2αk, with a linear coefficient α of 0.73 eV Å roughly along [2 0 3], 0.11 along [0 1 0], and next to nothing at right angles to both. The edge's offset is partly in a direction with less splitting, and parts the levels only as 0.019 Å⁻¹ would at the largest α. The spins keep mostly to one axis, along [0 1 0]. Their component along it makes up 99% of their squared length, with each direction of k weighted by its splitting squared. Rashba's pattern makes up 54% of the spins' squared length, with the same weights.", "Spins at the conduction edge: the band's two branches lie 14 meV apart. The edge lies 0.011 Å⁻¹ from Γ, where time reversal makes them meet, and 2.5 meV lower than the band there. Near Γ they part by 2αk, with a linear coefficient α of 0.61 eV Å roughly along [1 0 1], 0.07 along [0 1 0], and next to nothing at right angles to both. The spins keep mostly to one axis, along [0 1 0]. Their component along it makes up 99% of their squared length, with each direction of k weighted by its splitting squared. Rashba's pattern makes up 40% of the spins' squared length, with the same weights.", "The remaining notes are on the crystal's structure and ground state.", "Another structure of this formula, one built by analogy with a form of Ag₂SiS₃, in space group P2_1/c, lies 6 meV per atom below the crystal."]}, "run_times": {"this_property": ["r²SCAN single point, 2 runs (12 atoms): 11 s (3×3×3 k-mesh) and 32 s (5×5×5 k-mesh) on 4 vCPUs (AMD EPYC).", "r²SCAN single point with band energies (12 atoms, 80 k-points, bands at 104 k-points): 28 s on 16 vCPUs (AMD EPYC).", "r²SCAN single point with band energies (12 atoms, 80 k-points, bands at 5 k-points): 22 s on 4 vCPUs (AMD EPYC).", "r²SCAN+SOC single point with band energies (12 atoms, 45 k-points, with a search for the band edges over many further k-points): 76 s on 16 vCPUs (AMD EPYC).", "Together these used 32 vCPU-minutes."]}}